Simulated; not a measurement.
{"formula": "Ta3Nb2W3", "space_group": "Immm", "property": "optical response and colour of a metal", "method": {"name": "r²SCAN", "program": "dft", "known_error": "In our tests on 21 metals, its reflectance near 633 nm missed the measured one by 4 percentage points in the median, but by 19 to 28 in copper, TiN and AuAl₂, and in an earlier test by 38 in VN."}, "notes": ["The spectrum is that of independent particles, without local fields or spin–orbit coupling. The free electrons' damping isn't calculated, but taken as 0.1 eV. The transitions between bands are smeared by 0.1 eV, and their lifetimes, which would smooth peaks and dips, are left out.", "A reflectance is a flat surface's at normal incidence, and the colour is that of its mirror reflection in daylight. They and ε are means over polarisations. The film is free-standing and has that mean ε, and the sunlight is AM1.5G. The sphere is far smaller than the wavelength, and a value for a range is a mean over photon energy.", "The lowest plasmon is taken as the first energy at which ε₁ rises through zero with an ε₂ under 2, or under 5 if that zero is sharp. The strongest peak of energy loss can lie far higher. Over 8 eV ε₁ often grazes zero, so the plasmon can be many eV wide, and another zero could have counted. Its energy hasn't been tested against measurement."], "structure": {"cell": {"a": 4.538, "b": 4.639, "c": 12.979}, "sites": [["Ta", "2a", 0, 0, 0], ["Ta", "4j", 0.5, 0, 0.3778], ["Nb", "4i", 0, 0, 0.2487], ["W", "2c", 0.5, 0.5, 0], ["W", "4j", 0.5, 0, 0.1244]], "relaxed_in": "r²SCAN", "starting_structure": "a calculated one from the Alexandria database"}, "values": {"unscreened_plasma_energy_of_free_electrons_eV": 7.13, "least_unscreened_plasma_energy_over_polarisations_eV": 6.23, "polarisation_of_plasmon_and_onset": "along b", "lowest_plasmon_eV": 14.53, "interband_onset_eV": null, "reflectance_percent": {"450 nm": 53, "550 nm": 54, "633 nm": 57, "650 nm": 57}, "permittivity_at_633_nm": {"ε1": -1.7, "ε2": 22}, "interband_ε2": {"0.5 eV": 71, "0.75 eV": 48, "1 eV": 21, "1.25 eV": 17, "1.5 eV": 18, "2 eV": 21, "3 eV": 19, "5 eV": 19}, "plasmonic_quality_−ε1/ε2_at_633_nm": 0.07, "colour_CIELAB": {"L*": 79, "a*": 1, "b*": 2, "C*": 2}, "sunlight_absorbed_by_an_opaque_piece_percent": 34, "daylight_through_a_10_nm_film_percent": 21, "width_of_hyperbolic_range_eV": 0.0, "absorption_of_a_small_sphere_in_water_um2_per_um3": {"400 to 700 nm": 12, "700 to 1350 nm": 5.0}, "mean_interband_ε2_from_800_to_2500_nm": 32}, "ground_state": {"method": "r²SCAN", "program": "dft", "energy_above_hull_meV_per_atom": 40, "magnetic_order": "none"}, "notes_on_the_results": {"notes": ["The free electrons' plasma energy is 7.13 eV (7.3 along a, 7.8 along b and 6.2 along c). The plasmon is given for light polarised along b, where the crystal conducts best. That polarisation's ε₁ first rises through zero at 2.18 eV, but with an ε₂ of 19 that is too damped to count as a plasmon. The lowest zero that is sharp, or has little loss, is the plasmon at 14.53 eV.", "Up to 8 eV, the mean ε₂ of the transitions between bands has local peaks of 22 at 1.9 eV and 22 at 5.4 eV. For light polarised along b, the ε₂ of the transitions between bands is already over 1 at 0.3 eV, the lowest energy that is looked at, so no onset is given. A clear window, in which it stays under 1 just above the plasmon, is looked for only where the plasmon lies under 5 eV.", "At 633 nm, depending on the polarisation, it reflects 58% along a, 55% along b and 57% along c, a contrast of 3 points.", "Between 0.5 and 5 eV, a small sphere of it in water absorbs with its most prominent peak at 4.24 eV, where its cross-section for each volume is 32 μm² per μm³ and ε is 0.98 + 12i for the polarisation that absorbs most. The sphere's plasmon needs ε₁ near −3.5 and a small ε₂.", "From 2.62 eV to 3.25 eV, ε₁ is negative for one polarisation and positive for another, and that is the widest of several such stretches. But to count as hyperbolic it has to be larger in size than ε₂ in both, and no such range is 0.05 eV wide. Within that stretch it comes nearest at 3.10 eV, where ε is −0.35 + 19i along a, 0.31 + 19i along b and 0.12 + 20i along c."]}, "run_times": {"this_property": ["r²SCAN single point with independent-particle optics (8 atoms, 480 k-points, 240-point k-mesh for the optics, 137 bands, k·p interpolation between the k-points): 2.1 min on 4 vCPUs (AMD EPYC)."]}}